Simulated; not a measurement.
{"formula": "Ag2Ga2TeS3", "space_group": "C2", "property": "band gap under pressure", "method": {"name": "r²SCAN, from cells of slightly less and more volume with the shape and atoms relaxed, at 0 K", "program": "dft", "known_error": "In our tests of r²SCAN on nine mostly stiff crystals without moments, the gap's dE/d ln V was on average 1.0 eV from the measured one and its dE/dP 7 meV per GPa, though a soft crystal's error per GPa can be many times that."}, "notes": ["The slopes leave out spin–orbit coupling, which can change them.", "The remaining notes are on the crystal's structure and ground state.", "r²SCAN puts Cu's and Ag's filled d levels too high, so such a compound's gap is typically 0.6 to 1.1 eV too narrow, and can close."], "structure": {"cell": {"a": 12.124, "b": 5.797, "c": 6.044, "beta": 117.53}, "sites": [["Ag", "4c", 0.143, 0, 0.8735], ["Ga", "4c", 0.1292, 0.4557, 0.3928], ["Te", "2a", 0, 0.703, 0], ["S", "2b", 0, 0.2462, 0.5], ["S", "4c", 0.2492, 0.7123, 0.7033]], "relaxed_in": "r²SCAN", "starting_structure": "a calculated one, made by putting other elements into a structure from the Materials Project or the Crystallography Open Database and relaxing it with the learned potential PET-OMat"}, "values": {"gap_slope_with_pressure_meV_per_GPa": 56.4, "gap_slope_with_log_volume_eV": -3.32, "least_direct_gap_slope_with_log_volume_eV": -3.32, "hydrostatic_bulk_modulus_GPa": 58.9}, "ground_state": {"method": "r²SCAN", "program": "dft", "energy_above_hull_meV_per_atom": 25, "band_gap_eV": 1.33, "band_gap_with_spin_orbit_eV": 1.31, "magnetic_order": "none"}, "notes_on_the_results": {"notes": ["With 2% less and more volume (steps of 0.02 in ln V), and the shape and atoms relaxed, the pressure changes by +1.23 and −1.12 GPa, which is a bulk modulus of 58.9 GPa. Each 1% of volume changes a by 0.39%, b by 0.39% and c by 0.19%, and the angles too.", "The r²SCAN gap changes by +68 meV when squeezed and by −64 meV when stretched, so dE/d ln V is −3.32 eV and dE/dP is 56.4 meV per GPa.", "The gap stays direct, so the least direct gap has nearly the same slope."]}, "run_times": {"this_property": ["r²SCAN relaxation in a fixed cell, 9 runs (8 atoms, 200 k-points): from 14 s (4 steps) to 22 s (5 steps) on 16 vCPUs (AMD EPYC), summing to 2.7 min.", "r²SCAN single point with band energies, 3 runs (8 atoms, 60 k-points, bands at 64 k-points): 13 to 17 s each on 4 vCPUs (AMD EPYC), summing to 44 s.", "Together these used 46 vCPU-minutes."]}}